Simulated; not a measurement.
{"series": "Ions by the loss of AsH3 from M(OMe)4(AsH3), in the gas", "what_changes": "the central atom, M", "about": "These values are gathered from the members' own records, and the series may have further members that aren't given here. A pair of members is compared in the methods that have both. The methods disagree on it if two put it in opposite orders, each by more than any stated margin, and it's otherwise too close to tell if one is within that margin. Signs are counted likewise. A percentage is null where the mean size is within the margin. Agreement between methods doesn't show that they're right.", "quantities": [{"quantity": "the threshold at 0 K of dissociative ionisation, in eV", "methods_and_checks": ["A threshold is the least energy that an electron has to bring for the parts at rest, with no barrier or resonance calculated, and a negative one means that the step gives out energy. Single points in PySCF, in a triple-zeta basis with diffuse functions (quadruple zeta for CCSD(T)), on ωB97X-D3(BJ) structures, with a shared spin–orbit shift and, unless the value is vertical, zero-point energy. A member may never have been made. Each ion has the lowest form that any start reached. Other isomers weren't searched for, and may lie lower. The check that follows covers only the members that are marked as within it. On 16 measured thresholds of dissociative ionisation (of halomethanes, three hydrides and three carbonyls), ωB97M-V is off by a mean of 0.25 eV (2.1%), which passes the limit of 3% that was set beforehand, as do its trends."], "members": [{"member": "e⁻ + Ti(OMe)4(AsH3) → Ti(OMe)4⁺ + AsH3 + 2 e⁻", "ωB97M-V": 8.97, "PBE0-D3(BJ)": 8.8, "r²SCAN-D4": 8.66, "B2GP-PLYP-D3(BJ)": 8.98}, {"member": "e⁻ + Hf(OMe)4(AsH3) → Hf(OMe)4⁺ + AsH3 + 2 e⁻", "ωB97M-V": 9.19, "PBE0-D3(BJ)": 9.02, "r²SCAN-D4": 8.82, "B2GP-PLYP-D3(BJ)": 9.34}], "agreement": {"margin": 0.05, "all methods": {"on_each_member's_sign": {"agree": 2, "disagree": 0}, "on_each_pair's_order": {"agree": 1, "disagree": 0}}, "PBE0-D3(BJ) against ωB97M-V": {"on_each_member's_sign": {"agree": 2, "disagree": 0}, "on_each_pair's_order": {"agree": 1, "disagree": 0}, "mean_difference": -0.17, "mean_absolute_difference_as_percent_of_the_mean_size": 1.9, "mean_absolute_difference_in_changes_between_members_as_percent_of_their_mean_size": 0.0}, "r²SCAN-D4 against ωB97M-V": {"on_each_member's_sign": {"agree": 2, "disagree": 0}, "on_each_pair's_order": {"agree": 1, "disagree": 0}, "mean_difference": -0.34, "mean_absolute_difference_as_percent_of_the_mean_size": 3.7, "mean_absolute_difference_in_changes_between_members_as_percent_of_their_mean_size": 27.3}, "B2GP-PLYP-D3(BJ) against ωB97M-V": {"on_each_member's_sign": {"agree": 2, "disagree": 0}, "on_each_pair's_order": {"agree": 1, "disagree": 0}, "mean_difference": 0.08, "mean_absolute_difference_as_percent_of_the_mean_size": 0.9, "mean_absolute_difference_in_changes_between_members_as_percent_of_their_mean_size": 63.6}}}, {"quantity": "the threshold at 0 K of dissociative attachment, with the electron on what remains, in eV", "methods_and_checks": ["A threshold is the least energy that an electron has to bring for the parts at rest, with no barrier or resonance calculated, and a negative one means that the step gives out energy. Single points in PySCF, in a triple-zeta basis with diffuse functions (quadruple zeta for CCSD(T)), on ωB97X-D3(BJ) structures, with a shared spin–orbit shift and, unless the value is vertical, zero-point energy. A member may never have been made. Each ion has the lowest form that any start reached. Other isomers weren't searched for, and may lie lower. Thresholds of attachment aren't checked against measurements."], "members": [{"member": "e⁻ + Ti(OMe)4(AsH3) → Ti(OMe)4⁻ + AsH3", "ωB97M-V": -0.38, "PBE0-D3(BJ)": -0.2, "r²SCAN-D4": 0.06, "B2GP-PLYP-D3(BJ)": 0.0}, {"member": "e⁻ + Hf(OMe)4(AsH3) → Hf(OMe)4⁻ + AsH3", "ωB97M-V": 0.84, "PBE0-D3(BJ)": 0.78, "r²SCAN-D4": 0.68, "B2GP-PLYP-D3(BJ)": 0.99}], "agreement": {"margin": 0.05, "all methods": {"on_each_member's_sign": {"agree": 1, "disagree": 1}, "on_each_pair's_order": {"agree": 1, "disagree": 0}}, "PBE0-D3(BJ) against ωB97M-V": {"on_each_member's_sign": {"agree": 2, "disagree": 0}, "on_each_pair's_order": {"agree": 1, "disagree": 0}, "mean_difference": 0.06, "mean_absolute_difference_as_percent_of_the_mean_size": 19.7, "mean_absolute_difference_in_changes_between_members_as_percent_of_their_mean_size": 19.7}, "r²SCAN-D4 against ωB97M-V": {"on_each_member's_sign": {"agree": 1, "disagree": 1}, "on_each_pair's_order": {"agree": 1, "disagree": 0}, "mean_difference": 0.14, "mean_absolute_difference_as_percent_of_the_mean_size": 49.2, "mean_absolute_difference_in_changes_between_members_as_percent_of_their_mean_size": 49.2}, "B2GP-PLYP-D3(BJ) against ωB97M-V": {"on_each_member's_sign": {"agree": 1, "disagree": 0, "too_close_to_tell": 1}, "on_each_pair's_order": {"agree": 1, "disagree": 0}, "mean_difference": 0.265, "mean_absolute_difference_as_percent_of_the_mean_size": 43.4, "mean_absolute_difference_in_changes_between_members_as_percent_of_their_mean_size": 18.9}}}]}